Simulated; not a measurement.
{"formula": "MoCrSi4", "space_group": "P4/mmm", "property": "optical response and colour of a metal", "method": {"name": "r²SCAN", "program": "dft", "known_error": "In our tests on 21 metals, its reflectance near 633 nm missed the measured one by 4 percentage points in the median, but by 19 to 28 in copper, TiN and AuAl₂, and in an earlier test by 38 in VN."}, "notes": ["The spectrum is that of independent particles, without local fields or spin–orbit coupling. The free electrons' damping isn't calculated, but taken as 0.1 eV. The transitions between bands are smeared by 0.1 eV, and their lifetimes, which would smooth peaks and dips, are left out.", "A reflectance is a flat surface's at normal incidence, and the colour is that of its mirror reflection in daylight. They and ε are means over polarisations. The film is free-standing and has that mean ε, and the sunlight is AM1.5G. The sphere is far smaller than the wavelength, and a value for a range is a mean over photon energy.", "The lowest plasmon is taken as the first energy at which ε₁ rises through zero with an ε₂ under 2, or under 5 if that zero is sharp.", "The remaining notes are on the crystal's structure and ground state.", "r²SCAN puts the magnetic metals Cr, Fe and Co too low in energy beside many of their compounds, so one that has been made can seem unstable, most of all where that element is among its competing phases."], "values": {"unscreened_plasma_energy_of_free_electrons_eV": 1.87, "least_unscreened_plasma_energy_over_polarisations_eV": 1.67, "polarisation_of_plasmon_and_onset": "along c", "lowest_plasmon_eV": null, "interband_onset_eV": null, "reflectance_percent": {"450 nm": 50, "550 nm": 47, "633 nm": 45, "650 nm": 44}, "permittivity_at_633_nm": {"ε1": 23, "ε2": 8.9}, "interband_ε2": {"0.5 eV": 2.9, "0.75 eV": 5.0, "1 eV": 7.6, "1.25 eV": 7.3, "1.5 eV": 8.1, "2 eV": 8.9, "3 eV": 17, "5 eV": 25}, "colour_CIELAB": {"L*": 74, "a*": -1, "b*": -3, "C*": 3}, "sunlight_absorbed_by_an_opaque_piece_percent": 55, "daylight_through_a_10_nm_film_percent": 25, "width_of_hyperbolic_range_eV": 0.0, "absorption_of_a_small_sphere_in_water_um2_per_um3": {"400 to 700 nm": 3.6, "700 to 1350 nm": 1.6}, "mean_interband_ε2_from_800_to_2500_nm": 6.3}, "structure": {"cell": {"a": 3.136, "c": 7.646}, "sites": [["Mo", "1a", 0, 0, 0], ["Cr", "1d", 0.5, 0.5, 0.5], ["Si", "2g", 0, 0, 0.3426], ["Si", "2h", 0.5, 0.5, 0.1721]], "relaxed_in": "r²SCAN", "starting_structure": "a calculated one from the Open Quantum Materials Database"}, "ground_state": {"method": "r²SCAN", "program": "dft", "energy_above_hull_meV_per_atom": 21, "magnetic_order": "none"}, "notes_on_the_results": {"notes": ["The free electrons' plasma energy is 1.87 eV (1.7 across c and 2.2 along c). The plasmon is given for light polarised along c, where the crystal conducts best. That polarisation's ε₁ first rises through zero at 0.42 eV, but with an ε₂ of 9.9 that is too damped to count as a plasmon. That polarisation has no plasmon up to 21 eV.", "Up to 8 eV, the mean ε₂ of the transitions between bands has a local peak of 30 at 4.2 eV. For light polarised along c, the ε₂ of the transitions between bands is already over 1 at 0.3 eV, the lowest energy that is looked at, so no onset is given.", "At 633 nm, depending on the polarisation, it reflects 42% across c and 49% along c, a contrast of 7 points.", "The absorption of a small sphere of it in water has no strong, clear peak between 0.5 and 5 eV, but rises to 20 μm² per μm³ by 5 eV. The sphere's plasmon needs ε₁ near −3.5 and a small ε₂.", "From 5.40 eV to 5.81 eV, ε₁ is negative for one polarisation and positive for another, and that is the widest of several such stretches. But to count as hyperbolic it has to be larger in size than ε₂ in both, and no such range is 0.05 eV wide. Within that stretch it comes nearest at 5.59 eV, where ε is −3.8 + 27i across c and 3.4 + 25i along c."]}, "run_times": {"this_property": ["r²SCAN single point with independent-particle optics (6 atoms, 768 k-points, 192-point k-mesh for the optics, 58 bands, k·p interpolation between the k-points): 18 s on 4 vCPUs (AMD EPYC)."]}}